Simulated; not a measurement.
{"formula": "SrMn(AsO4)2", "space_group": "C2/m", "property": "Bader charges", "method": {"name": "r²SCAN+U (U = 1.7 eV on Mn), with Bader's analysis of the density", "program": "our DFT code", "known_error": "In our tests on over 100 crystals, our DFT code's and VASP's mean charges of an element differed by 0.01 e in the median, and by about 0.3 e at most, in perchlorates, where our DFT code's match a calculation with all the electrons."}, "notes": ["Sites are numbered by element in the order of the structure's list, and are given only where an element's atoms differ by 0.05 e or more.", "A Bader charge is not an oxidation state: in a salt it's usually smaller, and in an alloy it also counts how the atoms share the space.", "Our own script averages the atoms' charges, and gives any maximum of the density on a bond between two like atoms of a non-metal or metalloid to those atoms.", "The remaining notes are on the crystal's structure and ground state.", "In our tests on oxides, the gap in r²SCAN with a U missed measured ones by 0.5 eV on average, and was about as often too wide as too narrow.", "r²SCAN+U can choose the wrong magnetic order, or give one to a crystal that really has none."], "structure": {"cell": {"a": 8.001, "b": 5.353, "c": 7.369, "beta": 93.81}, "sites": [["Sr", "2a", 0, 0, 0], ["Mn", "2c", 0, 0, 0.5], ["As", "4i", 0.3694, 0, 0.7036], ["O", "4i", 0.2325, 0, 0.5203], ["O", "4i", 0.3058, 0, 0.9128], ["O", "8j", 0.0046, 0.2423, 0.3104]], "relaxed_in": "r²SCAN+U (U = 1.7 eV on Mn)", "starting_structure": "a calculated one from the Alexandria database"}, "values": {"mean_charges_e": {"Sr": 1.72, "Mn": 2.1, "As": 2.83, "O": -1.19}, "charges_of_unlike_sites_e": {"O1": -1.13, "O2": -1.24, "O3": -1.19}, "mean_basin_volumes_Å3": {"Sr": 17.8, "Mn": 6.5, "As": 7.8, "O": 14.6}}, "ground_state": {"method": "r²SCAN+U", "program": "our DFT code", "energy_above_hull_meV_per_atom": 32, "magnetic_order": "antiferromagnetic"}, "run_times": {"this_property": ["Our DFT code, r²SCAN+U single point with Bader charges (24 atoms, 128 k-points, spin-polarised): 45 s on 16 vCPUs (AMD EPYC)."]}}